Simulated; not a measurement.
{"material": "Ca(111) on MoSi₂(001) (molybdenum disilicide structure)", "family": "metal films on ceramics with which they would react", "design": {"metal": "Ca(111)", "substrate": "MoSi2(001)"}, "interface": "Ca(111) on MoSi₂(001) (molybdenum disilicide structure)", "metal_structure": "fcc", "model": "A clean film on a clean face, at 0 K. It is strained to a common cell with at least six of its atoms to a layer, and never to a smaller one or a multiple of that, even where the two lattices match, so it usually meets the face at many different sites. The work of adhesion is the work to part them, or twice the metal's surface energy if that is less. The contact angle follows from it by the Young–Dupré equation.", "method": "r²SCAN+rVV10 with PAW at 450 eV, in the DFT code. The learned potential PET-MAD searched for the face's reconstruction and the film's placing, and DFT relaxed the lowest that it found, with the ceramic's lower half held and the film's outer layers rigid. There is no dipole correction. Each material's crystal and surface energy, and an insulator's band edges, were calculated once beforehand, and aren't among this design's timed runs.", "check_against_measurements": {"summary": "This method failed its check. On 45 pairs that would react, changes in the work of adhesion were 1.3 J/m² from those of liquid drops, mostly read at second hand, where 0.45 was allowed and predicting none gives 0.94. Under half of the large changes had the right sign. The drops' works were divided by 0.78, for temperature. A real drop lies on the products of its reaction, while this film lies on the unreacted crystal. The angle was not scored, and the height and any barrier are unchecked.", "properties": {}}, "work_of_adhesion_J_per_m2": 1.12, "work_to_part_J_per_m2": 2.72, "work_to_part_before_sides_relax_J_per_m2": 2.96, "work_to_part_by_PET_MAD_J_per_m2": 2.22, "given_back_as_sides_relax_J_per_m2": {"film": 0.08, "ceramic": 0.16}, "contact_angle_degrees": 0, "metal_surface_energy_J_per_m2": 0.56, "ceramic_surface_energy_mean_of_both_faces_J_per_m2": 2.74, "first_layer_above_highest_ceramic_atom_angstrom": 2.12, "first_layer_to_nearest_ceramic_atom": {"Ca–Si": {"least_angstrom": 2.89, "mean_angstrom": 2.91, "film_atoms": 8, "film_atoms_near_the_least": 8, "near_means_within_angstrom": 0.35}, "Ca–Mo": {"least_angstrom": 3.48, "mean_angstrom": 3.57, "film_atoms": 8, "film_atoms_near_the_least": 8, "near_means_within_angstrom": 0.35}}, "in_the_top_angstrom_of_a_cell_of_the_bare_face": "1 Si", "area_angstrom2": 102.2, "film_principal_strains": [0.0185, -0.0591], "angle_as_laid_between_film_shortest_in_plane_bond_and_face_shortest_repeat_degrees": 0.0, "k_mesh": [4, 2, 1], "crystals": ["MoSi₂ is indexed in I4/mmm, with a = 3.197 Å, c = 7.811 Å, as DFT relaxed it. It started from the Crystallography Open Database's entry 1010282, which PET-MAD relaxed first."], "structure_relaxed_by_PET_MAD": {"cell_angstrom": [[6.393, 0.0, 0.0], [0.0, 15.984, 0.0], [0.0, 0.0, 33.246]], "elements": ["Si", "Si", "Si", "Si", "Si", "Si", "Si", "Si", "Si", "Si", "Mo", "Mo", "Mo", "Mo", "Mo", "Mo", "Mo", "Mo", "Mo", "Mo", "Si", "Si", "Si", "Si", "Si", "Si", "Si", "Si", "Si", "Si", "Si", "Si", "Si", "Si", "Si", "Si", "Si", "Si", "Si", "Si", "Mo", "Mo", "Mo", "Mo", "Mo", "Mo", "Mo", "Mo", "Mo", "Mo", "Si", "Si", "Si", "Si", "Si", "Si", "Si", "Si", "Si", "Si", "Si", "Si", "Si", "Si", "Si", "Si", "Si", "Si", "Si", "Si", "Mo", "Mo", "Mo", "Mo", "Mo", "Mo", "Mo", "Mo", "Mo", "Mo", "Si", "Si", "Si", "Si", "Si", "Si", "Si", "Si", "Si", "Si", "Ca", "Ca", "Ca", "Ca", "Ca", "Ca", "Ca", "Ca", "Ca", "Ca", "Ca", "Ca", "Ca", "Ca", "Ca", "Ca", "Ca", "Ca", "Ca", "Ca", "Ca", "Ca", "Ca", "Ca", "Ca", "Ca", "Ca", "Ca", "Ca", "Ca", "Ca", "Ca"], "positions_angstrom": [[1.598, 1.599, 5.5], [1.598, 4.795, 5.5], [1.598, 7.992, 5.5], [1.598, 11.189, 5.5], [1.598, 14.386, 5.5], [4.795, 1.599, 5.5], [4.795, 4.795, 5.5], [4.795, 7.992, 5.5], [4.795, 11.189, 5.5], [4.795, 14.386, 5.5], [0.0, 0.0, 6.724], [0.0, 3.197, 6.724], [0.0, 6.394, 6.724], [0.0, 9.59, 6.724], [0.0, 12.787, 6.724], [3.197, 0.0, 6.724], [3.197, 3.197, 6.724], [3.197, 6.394, 6.724], [3.197, 9.59, 6.724], [3.197, 12.787, 6.724], [1.599, 1.599, 8.0], [1.599, 4.795, 8.0], [1.599, 7.992, 8.0], [1.599, 11.189, 8.0], [1.599, 14.386, 8.0], [4.795, 1.599, 8.0], [4.795, 4.795, 8.0], [4.795, 7.992, 8.0], [4.795, 11.189, 8.0], [4.795, 14.386, 8.0], [0.0, 0.0, 9.302], [0.0, 3.197, 9.302], [0.0, 6.394, 9.302], [0.0, 9.59, 9.302], [0.0, 12.787, 9.302], [3.197, 0.0, 9.302], [3.197, 3.197, 9.302], [3.197, 6.394, 9.302], [3.197, 9.59, 9.302], [3.197, 12.787, 9.302], [1.598, 1.598, 10.603], [1.598, 4.795, 10.603], [1.598, 7.992, 10.603], [1.598, 11.189, 10.603], [1.598, 14.385, 10.603], [4.795, 1.598, 10.603], [4.795, 4.795, 10.603], [4.795, 7.992, 10.603], [4.795, 11.189, 10.603], [4.795, 14.385, 10.603], [-0.0, -0.002, 11.888], [0.0, 3.199, 11.898], [0.0, 6.395, 11.904], [0.0, 9.592, 11.891], [-0.0, 12.789, 11.89], [3.197, 0.0, 11.9], [3.197, 3.201, 11.888], [3.196, 6.394, 11.889], [3.197, 9.59, 11.89], [3.197, 12.788, 11.904], [1.6, 1.597, 13.213], [1.579, 4.803, 13.226], [1.587, 7.982, 13.219], [1.609, 11.197, 13.22], [1.62, 14.38, 13.229], [4.794, 1.598, 13.213], [4.815, 4.803, 13.226], [4.807, 7.982, 13.22], [4.786, 11.197, 13.219], [4.774, 14.38, 13.228], [-0.0, 0.014, 14.441], [0.001, 3.203, 14.491], [0.002, 6.395, 14.546], [0.002, 9.576, 14.452], [0.002, 12.782, 14.45], [3.199, -0.001, 14.504], [3.198, 3.184, 14.442], [3.198, 6.397, 14.45], [3.198, 9.604, 14.447], [3.198, 12.785, 14.542], [1.586, 1.603, 15.76], [1.739, 4.776, 15.781], [1.705, 8.028, 15.774], [1.51, 11.152, 15.775], [1.456, 14.402, 15.78], [4.81, 1.608, 15.762], [4.656, 4.773, 15.78], [4.694, 8.024, 15.777], [4.887, 11.153, 15.774], [4.941, 14.402, 15.78], [9.593, 2.752, 17.946], [6.395, 0.372, 17.937], [9.589, 6.491, 17.948], [6.396, 4.421, 18.091], [9.593, 10.292, 18.002], [6.395, 8.787, 18.017], [9.597, 14.614, 18.105], [6.394, 12.629, 17.944], [6.338, 2.531, 21.338], [9.535, 0.582, 21.334], [6.338, 6.56, 21.296], [9.533, 4.555, 21.341], [6.337, 10.56, 21.342], [9.532, 8.536, 21.343], [6.335, 14.54, 21.341], [9.535, 12.528, 21.306], [8.836, 2.552, 24.542], [5.64, 0.554, 24.542], [8.836, 6.548, 24.542], [5.64, 4.55, 24.542], [8.836, 10.544, 24.542], [5.64, 8.546, 24.542], [8.836, 14.54, 24.542], [5.64, 12.542, 24.542], [10.968, 2.552, 27.746], [7.771, 0.554, 27.746], [10.968, 6.548, 27.746], [7.771, 4.55, 27.746], [10.968, 10.544, 27.746], [7.771, 8.546, 27.746], [10.968, 14.54, 27.746], [7.771, 12.542, 27.746]]}, "structure_relaxed_by_DFT": {"cell_angstrom": [[6.393, 0.0, 0.0], [0.0, 15.984, 0.0], [0.0, 0.0, 33.246]], "elements": ["Si", "Si", "Si", "Si", "Si", "Si", "Si", "Si", "Si", "Si", "Mo", "Mo", "Mo", "Mo", "Mo", "Mo", "Mo", "Mo", "Mo", "Mo", "Si", "Si", "Si", "Si", "Si", "Si", "Si", "Si", "Si", "Si", "Si", "Si", "Si", "Si", "Si", "Si", "Si", "Si", "Si", "Si", "Mo", "Mo", "Mo", "Mo", "Mo", "Mo", "Mo", "Mo", "Mo", "Mo", "Si", "Si", "Si", "Si", "Si", "Si", "Si", "Si", "Si", "Si", "Si", "Si", "Si", "Si", "Si", "Si", "Si", "Si", "Si", "Si", "Mo", "Mo", "Mo", "Mo", "Mo", "Mo", "Mo", "Mo", "Mo", "Mo", "Si", "Si", "Si", "Si", "Si", "Si", "Si", "Si", "Si", "Si", "Ca", "Ca", "Ca", "Ca", "Ca", "Ca", "Ca", "Ca", "Ca", "Ca", "Ca", "Ca", "Ca", "Ca", "Ca", "Ca", "Ca", "Ca", "Ca", "Ca", "Ca", "Ca", "Ca", "Ca", "Ca", "Ca", "Ca", "Ca", "Ca", "Ca", "Ca", "Ca"], "positions_angstrom": [[1.598, 1.599, 5.5], [1.598, 4.795, 5.5], [1.598, 7.992, 5.5], [1.598, 11.189, 5.5], [1.598, 14.386, 5.5], [4.795, 1.599, 5.5], [4.795, 4.795, 5.5], [4.795, 7.992, 5.5], [4.795, 11.189, 5.5], [4.795, 14.386, 5.5], [0.0, 0.0, 6.724], [0.0, 3.197, 6.724], [0.0, 6.394, 6.724], [0.0, 9.59, 6.724], [0.0, 12.787, 6.724], [3.197, 0.0, 6.724], [3.197, 3.197, 6.724], [3.197, 6.394, 6.724], [3.197, 9.59, 6.724], [3.197, 12.787, 6.724], [1.599, 1.599, 8.0], [1.599, 4.795, 8.0], [1.599, 7.992, 8.0], [1.599, 11.189, 8.0], [1.599, 14.386, 8.0], [4.795, 1.599, 8.0], [4.795, 4.795, 8.0], [4.795, 7.992, 8.0], [4.795, 11.189, 8.0], [4.795, 14.386, 8.0], [0.0, 0.0, 9.302], [0.0, 3.197, 9.302], [0.0, 6.394, 9.302], [0.0, 9.59, 9.302], [0.0, 12.787, 9.302], [3.197, 0.0, 9.302], [3.197, 3.197, 9.302], [3.197, 6.394, 9.302], [3.197, 9.59, 9.302], [3.197, 12.787, 9.302], [1.598, 1.598, 10.603], [1.598, 4.795, 10.603], [1.598, 7.992, 10.603], [1.598, 11.189, 10.603], [1.598, 14.385, 10.603], [4.795, 1.598, 10.603], [4.795, 4.795, 10.603], [4.795, 7.992, 10.603], [4.795, 11.189, 10.603], [4.795, 14.385, 10.603], [0.0, -0.012, 11.904], [0.001, 3.193, 11.923], [0.001, 6.395, 11.933], [0.001, 9.599, 11.914], [0.0, 12.794, 11.902], [3.197, 0.003, 11.925], [3.197, 3.21, 11.906], [3.197, 6.39, 11.902], [3.197, 9.58, 11.911], [3.197, 12.785, 11.931], [1.6, 1.598, 13.226], [1.581, 4.8, 13.249], [1.589, 7.986, 13.239], [1.607, 11.193, 13.234], [1.619, 14.382, 13.25], [4.795, 1.598, 13.226], [4.814, 4.8, 13.249], [4.806, 7.987, 13.239], [4.789, 11.193, 13.234], [4.777, 14.382, 13.25], [0.001, 0.015, 14.438], [0.001, 3.206, 14.522], [0.001, 6.396, 14.57], [0.001, 9.571, 14.476], [0.002, 12.779, 14.443], [3.198, -0.005, 14.535], [3.198, 3.18, 14.44], [3.198, 6.399, 14.445], [3.198, 9.611, 14.461], [3.198, 12.784, 14.564], [1.584, 1.599, 15.776], [1.814, 4.787, 15.838], [1.756, 8.005, 15.814], [1.48, 11.178, 15.8], [1.38, 14.393, 15.841], [4.814, 1.599, 15.776], [4.585, 4.785, 15.837], [4.643, 8.006, 15.814], [4.918, 11.18, 15.801], [5.019, 14.392, 15.842], [9.595, 2.75, 17.898], [6.399, 0.379, 17.9], [9.597, 6.491, 17.936], [6.398, 4.39, 18.055], [9.595, 10.273, 17.935], [6.398, 8.798, 17.968], [9.594, 14.635, 18.075], [6.4, 12.62, 17.926], [6.363, 2.518, 21.325], [9.559, 0.584, 21.318], [6.364, 6.56, 21.286], [9.561, 4.55, 21.321], [6.363, 10.56, 21.328], [9.56, 8.53, 21.327], [6.364, 14.537, 21.319], [9.56, 12.516, 21.29], [8.799, 2.551, 24.547], [5.602, 0.553, 24.547], [8.799, 6.547, 24.547], [5.602, 4.549, 24.547], [8.799, 10.543, 24.547], [5.602, 8.545, 24.547], [8.799, 14.539, 24.547], [5.602, 12.541, 24.547], [10.93, 2.551, 27.75], [7.733, 0.553, 27.75], [10.93, 6.547, 27.75], [7.733, 4.549, 27.75], [10.93, 10.543, 27.75], [7.733, 8.545, 27.75], [10.93, 14.539, 27.75], [7.733, 12.541, 27.75]]}, "work_of_adhesion_is_capped": "The calculated work to part is larger than the metal's own work of cohesion, so the work of adhesion is the latter. The work to part is the interface's, and a margin of under about 0.1 J/m² doesn't settle which would break first.", "notes_on_the_results": {"warnings": ["By PET-MAD's energies of known phases, these two would react, by 0.28 eV an atom. This is their contact before any new phase has grown."]}, "run_times": ["search of a film's placings with PET-MAD (122 atoms): 101 s on 16 vCPUs (AMD EPYC).", "r²SCAN+rVV10 relaxation of a slab, 5 runs (32 to 122 atoms): 38 to 507 s each on 16 vCPUs (AMD EPYC, Intel Xeon)."]}